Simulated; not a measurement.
{"formula": "Ag2CdGeS4", "space_group": "Pna2_1", "property": "infrared spectrum", "method": {"name": "r²SCAN, from the harmonic vibrations at Γ and the Born charges", "program": "dft", "known_error": "In our tests of r²SCAN on 200 measured infrared and Raman lines of 41 crystals, half of the frequencies were within 1.6% and nine in ten within 7%, soft ones worst, but no intensity was compared with a measurement."}, "notes": ["By symmetry, the optical modes are 24A2, seen in Raman spectra alone; and 23A1 + 23B1 + 23B2, seen in both Raman and infrared spectra.", "Only a few kinds of bond are examined in naming a mode's motion, so it may also stretch others.", "The lines are at their harmonic, transverse frequencies. Stability away from Γ wasn't calculated. Intensities are areas, averaged over directions and for a mole of the formula as it's written. A relative one has the largest as 100, and is null where symmetry forbids the line. Brackets give the direction of the field that is absorbed. Only the main shares of the kinetic energy are given.", "The remaining notes are on the crystal's structure and ground state.", "r²SCAN puts Cu's and Ag's filled d levels too high, so such a compound's gap is typically 0.6 to 1.1 eV too narrow, and can close."], "caution": "Some of these results are doubtful; see the notes after them.", "structure": {"cell": {"a": 13.821, "b": 8.041, "c": 6.639}, "sites": [["Ag", "4a", 0.0758, 0.2413, 0], ["Ag", "4a", 0.1604, 0.9995, 0.482], ["Cd", "4a", 0.1583, 0.4877, 0.4908], ["Ge", "4a", 0.0902, 0.7424, 0.9971], ["S", "4a", 0.0606, 0.2417, 0.615], ["S", "4a", 0.092, 0.7455, 0.6621], ["S", "4a", 0.164, 0.5132, 0.1074], ["S", "4a", 0.1648, 0.973, 0.1041]], "relaxed_in": "r²SCAN", "starting_structure": "a calculated one from the Materials Project"}, "values": {"infrared_active_lines": 69, "strongest_line_cm-1": 365, "its_intensity_km_per_mol": 299, "total_intensity_km_per_mol": 1940, "highest_polar_longitudinal_frequency_cm-1": 399, "lines": [{"frequency_cm-1": 27, "symmetry": "B1 (∥ a)", "relative_intensity": 0, "raman_active": true, "kinetic_energy": "Ag 62%, S 18%"}, {"frequency_cm-1": 28, "symmetry": "A1 (∥ c)", "relative_intensity": 0, "raman_active": true, "kinetic_energy": "Ag 78%"}, {"frequency_cm-1": 29, "symmetry": "A2", "relative_intensity": null, "raman_active": true, "kinetic_energy": "Ag 73%, S 16%"}, {"frequency_cm-1": 31, "symmetry": "A2", "relative_intensity": null, "raman_active": true, "kinetic_energy": "Ag 73%"}, {"frequency_cm-1": 31, "symmetry": "B2 (∥ b)", "relative_intensity": 0, "raman_active": true, "kinetic_energy": "Ag 82%"}, {"frequency_cm-1": 34, "symmetry": "B1 (∥ a)", "relative_intensity": 0, "raman_active": true, "kinetic_energy": "Ag 82%"}, {"frequency_cm-1": 34, "symmetry": "A1 (∥ c)", "relative_intensity": 0, "raman_active": true, "kinetic_energy": "Ag 76%"}, {"frequency_cm-1": 36, "symmetry": "B2 (∥ b)", "relative_intensity": 0, "raman_active": true, "kinetic_energy": "Ag 82%"}, {"frequency_cm-1": 36, "symmetry": "A2", "relative_intensity": null, "raman_active": true, "kinetic_energy": "Ag 50%, Cd 31%, S 15%"}, {"frequency_cm-1": 37, "symmetry": "A1 (∥ c)", "relative_intensity": 0, "raman_active": true, "kinetic_energy": "Ag 64%, Cd 22%"}, {"frequency_cm-1": 38, "symmetry": "B2 (∥ b)", "relative_intensity": 0, "raman_active": true, "kinetic_energy": "Ag 45%, Cd 31%, S 16%"}, {"frequency_cm-1": 39, "symmetry": "A2", "relative_intensity": null, "raman_active": true, "kinetic_energy": "Ag 76%"}, {"frequency_cm-1": 43, "symmetry": "A1 (∥ c)", "relative_intensity": 0, "raman_active": true, "kinetic_energy": "Ag 45%, Cd 36%"}, {"frequency_cm-1": 44, "symmetry": "B1 (∥ a)", "relative_intensity": 0, "raman_active": true, "kinetic_energy": "Ag 54%, Cd 32%"}, {"frequency_cm-1": 47, "symmetry": "B1 (∥ a)", "relative_intensity": 0, "raman_active": true, "kinetic_energy": "Ag 58%, Cd 32%"}, {"frequency_cm-1": 48, "symmetry": "A1 (∥ c)", "relative_intensity": 0, "raman_active": true, "kinetic_energy": "Ag 62%, Cd 25%"}, {"frequency_cm-1": 52, "symmetry": "A2", "relative_intensity": null, "raman_active": true, "kinetic_energy": "Ag 66%, Cd 24%"}, {"frequency_cm-1": 54, "symmetry": "B2 (∥ b)", "relative_intensity": 0, "raman_active": true, "kinetic_energy": "Ag 77%"}, {"frequency_cm-1": 58, "symmetry": "B2 (∥ b)", "relative_intensity": 0, "raman_active": true, "kinetic_energy": "Ag 75%"}, {"frequency_cm-1": 59, "symmetry": "B1 (∥ a)", "relative_intensity": 0, "raman_active": true, "kinetic_energy": "Ag 78%"}, {"frequency_cm-1": 62, "symmetry": "B1 (∥ a)", "relative_intensity": 0, "raman_active": true, "kinetic_energy": "Ag 76%"}, {"frequency_cm-1": 64, "symmetry": "A2", "relative_intensity": null, "raman_active": true, "kinetic_energy": "Ag 62%, Cd 19%"}, {"frequency_cm-1": 67, "symmetry": "A1 (∥ c)", "relative_intensity": 0, "raman_active": true, "kinetic_energy": "Ag 55%, Cd 23%"}, {"frequency_cm-1": 70, "symmetry": "A2", "relative_intensity": null, "raman_active": true, "kinetic_energy": "Ag 48%, Cd 35%"}, {"frequency_cm-1": 71, "symmetry": "B1 (∥ a)", "relative_intensity": 0, "raman_active": true, "kinetic_energy": "Cd 69%"}, {"frequency_cm-1": 71, "symmetry": "B2 (∥ b)", "relative_intensity": 0, "raman_active": true, "kinetic_energy": "Cd 47%, Ag 32%"}, {"frequency_cm-1": 74, "symmetry": "A1 (∥ c)", "relative_intensity": 0, "raman_active": true, "kinetic_energy": "Ag 46%, Cd 35%"}, {"frequency_cm-1": 75, "symmetry": "A2", "relative_intensity": null, "raman_active": true, "kinetic_energy": "Ag 48%, Cd 31%"}, {"frequency_cm-1": 76, "symmetry": "B2 (∥ b)", "relative_intensity": 0, "raman_active": true, "kinetic_energy": "Ag 42%, Cd 40%"}, {"frequency_cm-1": 77, "symmetry": "A1 (∥ c)", "relative_intensity": 0, "raman_active": true, "kinetic_energy": "Cd 45%, Ag 34%"}, {"frequency_cm-1": 89, "symmetry": "A2", "relative_intensity": null, "raman_active": true, "kinetic_energy": "Cd 75%"}, {"frequency_cm-1": 93, "symmetry": "B2 (∥ b)", "relative_intensity": 0, "raman_active": true, "kinetic_energy": "Cd 48%, Ag 37%"}, {"frequency_cm-1": 95, "symmetry": "B1 (∥ a)", "relative_intensity": 0, "raman_active": true, "kinetic_energy": "Ag 52%, Cd 43%"}, {"frequency_cm-1": 118, "symmetry": "B2 (∥ b)", "relative_intensity": 17, "raman_active": true, "kinetic_energy": "Ge 33%, Ag 30%, S 26%"}, {"frequency_cm-1": 120, "symmetry": "B1 (∥ a)", "relative_intensity": 6, "raman_active": true, "kinetic_energy": "Ge 39%, Ag 30%, S 27%"}, {"frequency_cm-1": 122, "symmetry": "A2", "relative_intensity": null, "raman_active": true, "kinetic_energy": "Ge 47%, S 31%, Ag 20%", "motion": "shifts GeS₄ groups"}, {"frequency_cm-1": 131, "symmetry": "A1 (∥ c)", "relative_intensity": 0, "raman_active": true, "kinetic_energy": "Ge 40%, S 27%, Ag 26%"}, {"frequency_cm-1": 134, "symmetry": "B1 (∥ a)", "relative_intensity": 20, "raman_active": true, "kinetic_energy": "S 34%, Ge 30%, Cd 24%"}, {"frequency_cm-1": 135, "symmetry": "B2 (∥ b)", "relative_intensity": 1, "raman_active": true, "kinetic_energy": "Ge 53%, S 32%", "motion": "shifts GeS₄ groups"}, {"frequency_cm-1": 137, "symmetry": "A1 (∥ c)", "relative_intensity": 13, "raman_active": true, "kinetic_energy": "Ge 38%, S 25%, Ag 21%"}, {"frequency_cm-1": 137, "symmetry": "A2", "relative_intensity": null, "raman_active": true, "kinetic_energy": "Ge 45%, S 27%, Ag 17%"}, {"frequency_cm-1": 146, "symmetry": "A2", "relative_intensity": null, "raman_active": true, "kinetic_energy": "Ge 39%, S 23%, Ag 22%"}, {"frequency_cm-1": 150, "symmetry": "B2 (∥ b)", "relative_intensity": 0, "raman_active": true, "kinetic_energy": "Ge 43%, S 23%, Ag 19%"}, {"frequency_cm-1": 150, "symmetry": "A1 (∥ c)", "relative_intensity": 5, "raman_active": true, "kinetic_energy": "Ge 40%, S 23%, Ag 19%"}, {"frequency_cm-1": 155, "symmetry": "B1 (∥ a)", "relative_intensity": 0, "raman_active": true, "kinetic_energy": "Ge 46%, S 25%, Ag 17%"}, {"frequency_cm-1": 188, "symmetry": "A1 (∥ c)", "relative_intensity": 0, "raman_active": true, "kinetic_energy": "S 88%", "motion": "turns GeS₄ groups"}, {"frequency_cm-1": 194, "symmetry": "A2", "relative_intensity": null, "raman_active": true, "kinetic_energy": "S 91%", "motion": "turns GeS₄ groups"}, {"frequency_cm-1": 200, "symmetry": "B2 (∥ b)", "relative_intensity": 0, "raman_active": true, "kinetic_energy": "S 86%", "motion": "turns GeS₄ groups"}, {"frequency_cm-1": 206, "symmetry": "B1 (∥ a)", "relative_intensity": 0, "raman_active": true, "kinetic_energy": "S 88%", "motion": "turns GeS₄ groups"}, {"frequency_cm-1": 211, "symmetry": "A1 (∥ c)", "relative_intensity": 0, "raman_active": true, "kinetic_energy": "S 81%", "motion": "turns GeS₄ groups"}, {"frequency_cm-1": 211, "symmetry": "A2", "relative_intensity": null, "raman_active": true, "kinetic_energy": "S 88%", "motion": "turns GeS₄ groups"}, {"frequency_cm-1": 211, "symmetry": "B1 (∥ a)", "relative_intensity": 16, "raman_active": true, "kinetic_energy": "S 75%, Ge 17%", "motion": "bends GeS₄ groups"}, {"frequency_cm-1": 215, "symmetry": "A2", "relative_intensity": null, "raman_active": true, "kinetic_energy": "S 83%", "motion": "turns GeS₄ groups"}, {"frequency_cm-1": 215, "symmetry": "B2 (∥ b)", "relative_intensity": 2, "raman_active": true, "kinetic_energy": "S 86%", "motion": "stretches Ag–S"}, {"frequency_cm-1": 220, "symmetry": "A1 (∥ c)", "relative_intensity": 26, "raman_active": true, "kinetic_energy": "S 84%", "motion": "stretches Ag–S"}, {"frequency_cm-1": 227, "symmetry": "B1 (∥ a)", "relative_intensity": 10, "raman_active": true, "kinetic_energy": "S 91%", "motion": "stretches Ag–S"}, {"frequency_cm-1": 227, "symmetry": "B2 (∥ b)", "relative_intensity": 1, "raman_active": true, "kinetic_energy": "S 91%", "motion": "bends GeS₄ groups"}, {"frequency_cm-1": 231, "symmetry": "A1 (∥ c)", "relative_intensity": 1, "raman_active": true, "kinetic_energy": "S 97%", "motion": "bends GeS₄ groups"}, {"frequency_cm-1": 233, "symmetry": "A2", "relative_intensity": null, "raman_active": true, "kinetic_energy": "S 96%", "motion": "bends GeS₄ groups"}, {"frequency_cm-1": 233, "symmetry": "B2 (∥ b)", "relative_intensity": 0, "raman_active": true, "kinetic_energy": "S 92%", "motion": "stretches Ag–S"}, {"frequency_cm-1": 234, "symmetry": "B1 (∥ a)", "relative_intensity": 1, "raman_active": true, "kinetic_energy": "S 91%", "motion": "bends GeS₄ groups"}, {"frequency_cm-1": 247, "symmetry": "B1 (∥ a)", "relative_intensity": 14, "raman_active": true, "kinetic_energy": "S 89%", "motion": "stretches Cd–S and Ag–S"}, {"frequency_cm-1": 249, "symmetry": "B2 (∥ b)", "relative_intensity": 39, "raman_active": true, "kinetic_energy": "S 85%", "motion": "bends GeS₄ groups"}, {"frequency_cm-1": 250, "symmetry": "A2", "relative_intensity": null, "raman_active": true, "kinetic_energy": "S 83%", "motion": "stretches Cd–S and Ag–S"}, {"frequency_cm-1": 250, "symmetry": "A1 (∥ c)", "relative_intensity": 33, "raman_active": true, "kinetic_energy": "S 86%", "motion": "stretches Cd–S and Ag–S"}, {"frequency_cm-1": 252, "symmetry": "B2 (∥ b)", "relative_intensity": 11, "raman_active": true, "kinetic_energy": "S 95%", "motion": "turns GeS₄ groups"}, {"frequency_cm-1": 254, "symmetry": "B1 (∥ a)", "relative_intensity": 17, "raman_active": true, "kinetic_energy": "S 87%", "motion": "stretches Cd–S"}, {"frequency_cm-1": 260, "symmetry": "A1 (∥ c)", "relative_intensity": 14, "raman_active": true, "kinetic_energy": "S 88%", "motion": "bends GeS₄ groups"}, {"frequency_cm-1": 263, "symmetry": "A2", "relative_intensity": null, "raman_active": true, "kinetic_energy": "S 91%", "motion": "bends GeS₄ groups"}, {"frequency_cm-1": 271, "symmetry": "A1 (∥ c)", "relative_intensity": 3, "raman_active": true, "kinetic_energy": "S 88%", "motion": "bends GeS₄ groups"}, {"frequency_cm-1": 274, "symmetry": "A2", "relative_intensity": null, "raman_active": true, "kinetic_energy": "S 87%", "motion": "bends GeS₄ groups"}, {"frequency_cm-1": 276, "symmetry": "B2 (∥ b)", "relative_intensity": 21, "raman_active": true, "kinetic_energy": "S 83%", "motion": "bends GeS₄ groups"}, {"frequency_cm-1": 276, "symmetry": "B1 (∥ a)", "relative_intensity": 11, "raman_active": true, "kinetic_energy": "S 88%", "motion": "bends GeS₄ groups"}, {"frequency_cm-1": 283, "symmetry": "B1 (∥ a)", "relative_intensity": 0, "raman_active": true, "kinetic_energy": "S 91%", "motion": "bends GeS₄ groups"}, {"frequency_cm-1": 289, "symmetry": "A1 (∥ c)", "relative_intensity": 21, "raman_active": true, "kinetic_energy": "S 88%", "motion": "bends GeS₄ groups"}, {"frequency_cm-1": 289, "symmetry": "B2 (∥ b)", "relative_intensity": 0, "raman_active": true, "kinetic_energy": "S 88%", "motion": "bends GeS₄ groups"}, {"frequency_cm-1": 296, "symmetry": "A2", "relative_intensity": null, "raman_active": true, "kinetic_energy": "S 88%", "motion": "bends GeS₄ groups"}, {"frequency_cm-1": 355, "symmetry": "B1 (∥ a)", "relative_intensity": 0, "raman_active": true, "kinetic_energy": "S 98%", "motion": "stretches Ge–S symmetrically"}, {"frequency_cm-1": 355, "symmetry": "A2", "relative_intensity": null, "raman_active": true, "kinetic_energy": "S 99%", "motion": "stretches Ge–S symmetrically"}, {"frequency_cm-1": 355, "symmetry": "B2 (∥ b)", "relative_intensity": 11, "raman_active": true, "kinetic_energy": "S 96%", "motion": "stretches Ge–S symmetrically"}, {"frequency_cm-1": 357, "symmetry": "A1 (∥ c)", "relative_intensity": 0, "raman_active": true, "kinetic_energy": "S 97%", "motion": "stretches Ge–S symmetrically"}, {"frequency_cm-1": 363, "symmetry": "A1 (∥ c)", "relative_intensity": 4, "raman_active": true, "kinetic_energy": "S 73%, Ge 27%", "motion": "stretches Ge–S antisymmetrically"}, {"frequency_cm-1": 365, "symmetry": "B2 (∥ b)", "relative_intensity": 100, "raman_active": true, "kinetic_energy": "S 71%, Ge 29%", "motion": "stretches Ge–S antisymmetrically"}, {"frequency_cm-1": 369, "symmetry": "A1 (∥ c)", "relative_intensity": 15, "raman_active": true, "kinetic_energy": "S 70%, Ge 30%", "motion": "stretches Ge–S antisymmetrically"}, {"frequency_cm-1": 371, "symmetry": "B1 (∥ a)", "relative_intensity": 56, "raman_active": true, "kinetic_energy": "S 70%, Ge 30%", "motion": "stretches Ge–S antisymmetrically"}, {"frequency_cm-1": 371, "symmetry": "A2", "relative_intensity": null, "raman_active": true, "kinetic_energy": "S 71%, Ge 29%", "motion": "stretches Ge–S antisymmetrically"}, {"frequency_cm-1": 375, "symmetry": "B2 (∥ b)", "relative_intensity": 4, "raman_active": true, "kinetic_energy": "S 73%, Ge 27%", "motion": "stretches Ge–S antisymmetrically"}, {"frequency_cm-1": 375, "symmetry": "A2", "relative_intensity": null, "raman_active": true, "kinetic_energy": "S 68%, Ge 32%", "motion": "stretches Ge–S antisymmetrically"}, {"frequency_cm-1": 377, "symmetry": "A1 (∥ c)", "relative_intensity": 98, "raman_active": true, "kinetic_energy": "S 74%, Ge 26%", "motion": "stretches Ge–S antisymmetrically"}, {"frequency_cm-1": 379, "symmetry": "B1 (∥ a)", "relative_intensity": 33, "raman_active": true, "kinetic_energy": "S 69%, Ge 31%", "motion": "stretches Ge–S antisymmetrically"}, {"frequency_cm-1": 380, "symmetry": "A2", "relative_intensity": null, "raman_active": true, "kinetic_energy": "S 73%, Ge 27%", "motion": "stretches Ge–S antisymmetrically"}, {"frequency_cm-1": 383, "symmetry": "B1 (∥ a)", "relative_intensity": 19, "raman_active": true, "kinetic_energy": "S 69%, Ge 31%", "motion": "stretches Ge–S antisymmetrically"}, {"frequency_cm-1": 398, "symmetry": "B2 (∥ b)", "relative_intensity": 0, "raman_active": true, "kinetic_energy": "S 68%, Ge 32%", "motion": "stretches Ge–S antisymmetrically"}]}, "ground_state": {"method": "r²SCAN", "program": "dft", "energy_above_hull_meV_per_atom": 0, "magnetic_order": "none"}, "notes_on_the_results": {"notes": ["The second strongest line, at 377 cm⁻¹, is 98% as strong as the strongest, so a small error could make them change places.", "The Born charges, as means over directions and each element's atoms, are 1.07 for Ag, 2.30 for Cd, 2.90 for Ge and −1.83 for S. A line's dipole needn't follow from the mean Born charges, since their principal values run from −2.89 to −1.15 for S."]}, "run_times": {"this_property": ["r²SCAN DFPT Γ-point phonons, permittivity and Born charges with their ground state (32 atoms, 36 k-points, further k-points of its own for the field's response): 20 s on one H100 GPU."]}}